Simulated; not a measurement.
{"formula": "K2IF7", "space_group": "C2/c", "property": "band gap", "method": {"name": "HSE06, without phonons or spin–orbit coupling, but for the values that name the coupling", "program": "dft"}, "notes": ["The change that spin–orbit coupling makes to the gap is from HSE06 made self-consistent with it.", "Coordinates of k are in the reciprocal axes of the conventional cell."], "caution": "The crystal's structure or ground state is in some doubt; see the notes after the results.", "values": {"band_gap_eV": 4.97, "gap_type": "indirect", "valence_top_at": "Γ", "conduction_bottom_at": "zone-boundary point k = (1, 0, 0)", "least_direct_gap_eV": 5.02, "least_direct_gap_at": "zone-boundary point k = (1, 0, 0)", "band_gap_with_spin_orbit_eV": 4.78, "least_direct_gap_with_spin_orbit_eV": 4.84}, "structure": {"cell": {"a": 13.771, "b": 6.726, "c": 8.945, "beta": 128.82}, "sites": [["K", "8f", 0.1816, 0.0455, 0.2715], ["I", "4e", 0, 0.5728, 0.25], ["F", "4e", 0, 0.8726, 0.25], ["F", "8f", 0.0813, 0.3532, 0.025], ["F", "8f", 0.1151, 0.3209, 0.4054], ["F", "8f", 0.1636, 0.3551, 0.8081]], "relaxed_in": "r²SCAN", "starting_structure": "a calculated one from the Alexandria database"}, "ground_state": {"method": "r²SCAN", "program": "dft", "energy_above_hull_meV_per_atom": 0, "band_gap_eV": 4.05, "band_gap_with_spin_orbit_eV": 3.89, "magnetic_order": "none"}, "notes_on_the_results": {"notes": ["The remaining notes are on the crystal's structure and ground state.", "The crystal's relaxation moved far from the starting structure."], "on_the_method": {"known_error": "In our tests on ten ionic halides to which it gave 4 to 6 eV, HSE06 was 1.1 to 2.6 eV narrower than the measured band gap."}}, "run_times": {"this_property": ["HSE06 single point with band energies (20 atoms, 3×3×3 k-mesh, bands at 6 k-points): 24 s on 16 vCPUs (Intel Xeon).", "HSE06 single point (20 atoms, 16 k-points): 11 s on 16 vCPUs (Intel Xeon).", "HSE06+SOC single point (20 atoms, 16 k-points): 47 s on 16 vCPUs (AMD EPYC).", "Together these used 22 vCPU-minutes."]}}